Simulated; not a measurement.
{"formula": "MnRh2Zn", "space_group": "P4/mmm", "property": "magnetocrystalline anisotropy and orbital moments", "method": {"name": "r²SCAN with spin–orbit coupling, in the projected form, by second variation, summed by tetrahedra", "program": "dft", "known_error": "On 20 ferromagnetic metals in our tests, given their measured structures and orders, it had the measured easy direction for 16 and the anisotropy constant within a factor of two for 10, but another order can reverse its sign. r²SCAN has no unique form for spins that can tilt. On 60 random magnets with small cells, in the DFT code but with smearing, older PAW data and coarser k-meshes, the spin–orbit part in its multicollinear form, which we trust less, differed from the projected form's by a median of 21%, and had the other sign for 6. In the projected form, second variation came within 10% of self-consistent runs for 56 of the 58 of those that had both."}, "notes": ["In the calculated order, spins are opposed in half of the Mn–Mn pairs at 3.03 Å and in half at 4.23 Å. The real crystal's pattern can be another.", "The anisotropy is for 0 K, and includes the dipolar energy. We haven't tested the orbital moments against measurements.", "The remaining notes are on the crystal's structure and ground state.", "r²SCAN can give a metal moments that are too large, or that the real one lacks, and can choose the wrong order."], "structure": {"cell": {"a": 4.229, "c": 3.03}, "sites": [["Mn", "1a", 0, 0, 0], ["Rh", "2e", 0, 0.5, 0.5], ["Zn", "1c", 0.5, 0.5, 0]], "relaxed_in": "r²SCAN", "starting_structure": "a calculated one from the Open Quantum Materials Database"}, "values": {"anisotropy_constant_MJ_per_m3": 0.59, "anisotropy_energy_meV_per_magnetic_atom": 0.2, "easy_axis": "b", "hard_axis": "a", "direction_is_clear_of_the_k_point_error": true, "orbital_moments_μB": {"spins along b": {"Mn": 0.021, "Rh": -0.009}, "spins along c": {"Mn": 0.024, "Rh": -0.009}}}, "ground_state": {"method": "r²SCAN", "program": "dft", "energy_above_hull_meV_per_atom": 15, "magnetic_order": "antiferromagnetic"}, "notes_on_the_results": {"notes": ["Spin–orbit coupling is added to the collinear state by second variation. In r²SCAN the spin moments within atomic spheres are Mn ±3.79; Rh ±0.21 and 0.00 μB.", "The easiest direction is b. Spins along c cost 0.199 meV per magnetic atom more, and along a, the hardest, 0.262. The barrier between the first two is K = 0.59 MJ/m³, to within about 0.09 from the k-points and how they are summed. The order has less symmetry than the crystal, and this is for the domain whose spins are reversed by the shortest step along b and kept by that along a.", "In meV per magnetic atom, the energy along c less that along b is made of +0.169 from spin–orbit coupling in second variation with smearing, +0.062 from removing the smearing and −0.032 from the dipolar fields between the atoms (without a sample's shape). Half the change in each element's spin–orbit energy is Mn +0.055, Rh +0.099, Zn −0.009. That splits what two elements cause together equally between them, and would add up to the first part if second order were exact.", "Orbital moments are means over a site's atoms, projected on orthogonalised (Löwdin) atomic orbitals, in second variation, and positive where parallel to the atom's spin.", "The dipolar part is summed over the spin density of the run without spin–orbit coupling. It leaves out each atom's field on itself, taking an atom to be all the points that lie nearest to it.", "In its projected form, r²SCAN sees the spin density only along the direction that is being tested, so a tilt of the spins away from that direction has no exchange field.", "The finest k-mesh has 6,075 points. The directions' energies are summed on it by tetrahedra, which have no smearing but converge more slowly with the k-mesh. The density, the spin and orbital moments and the elements' shares have a Gaussian smearing of 0.1 eV. The PAW data and the cutoff, of 528 eV, are the defaults of the DFT code.", "The remaining notes are on the crystal's structure and ground state.", "The crystal lies 15 meV per atom above another structure of this formula, one from the Materials Project in space group Fm-3m."]}, "run_times": {"this_property": ["r²SCAN single point (16 atoms, 225 k-points, spin-polarised): 90 s on 8 vCPUs (Intel Xeon).", "NumPy and SciPy, dipolar sum over the spin density: 20 s on 8 vCPUs (Intel Xeon).", "r²SCAN single point with force-theorem magnetic anisotropy, continued from the converged state, 2 runs (16 atoms, 225 k-points, spin-polarised): 14 min (1,800-point k-mesh for the non-self-consistent bands) and 23 min (6,075-point k-mesh for the non-self-consistent bands) on 8 vCPUs (Intel Xeon).", "Together these used 5.2 vCPU-hours."]}}